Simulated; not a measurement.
{"material": "amorphous SiO₂/largely crystalline HfO₂ with an oxide layer of 50% Be and 50% P, at 3.6×10¹⁴ cations/cm²", "family": "thinner and thicker dipole layers between amorphous silica and largely crystalline hafnia", "design": {"dopant": "P", "codopant": "Be", "share": 50, "cations": 4}, "added_cations_1e14_per_cm2": {"Be": 1.81, "P": 1.81}, "method": "Learned potentials made this structure. NEP89 quenched the two films, and PET-MAD relaxed them, and then, with every mass set to 25 u, melted the middle of the stack at 5000 K, held it at 3200 K for 4.5 ps, cooled it to 1400 K in 9 ps and then to 100 K, and relaxed it. r²SCAN at 500 eV (PAW, Γ point, dipole correction) then relaxed it for up to 12 steps, towards 0.12 eV/Å. Atoms tagged 0 stayed where the potentials put them, and those tagged 2 moved as one body. The undoped stacks' and crystalline oxides' values were calculated beforehand in the DFT code, with the same PAW files. A threshold shift is the vacuum step of a blank, which is the same stack with a layer of HfO₂, less this stack's. In trials with P alone, at eight cations a cell, no chain of bonds joined the silica to the hafnia in 3 of 16 cells. The shift of such a cell is that of two separate faces with the oxide between them, and not of a bonded gate stack. The blank's layer has as many cations as this one. What HSE06 adds to the blank is taken from a blank with eight. No cell was tested for whether bonds still join the silica to the hafnia.", "check_against_measurements": "At this dose the method failed its check. With La, Al and Y, mean shifts from the blank were 0.165 V off, where predicting no shift gives 0.166, though the three came out in the measured order. From the stack with no layer, which wasn't the check's zero, they were 0.05 V off. The measured values were interpolated or scaled from other doses, and the other elements and quantities are unchecked at this one. No measured shift was compared for Be. No measured shift was compared for P.", "limits": "There is no silicon channel, gate metal or fixed charge, and the layer was put at the interface by hand. The potentials have no explicit long-range electrostatics. PET-MAD's energies favour large dipoles more than r²SCAN's do, so it probably exaggerates differences between layers. The slab's free faces can set its gap. The melt's height is fixed by an assumed volume for each oxide, which the added thickness mostly repeats.", "note": "This is one small glass. Its step scatters from glass to glass by 0.6 to 1.2 V, depending on the layer, so only the mean of many is a prediction. A state's shares are as the DFT code divides it among the atoms, and another division would give other shares.", "zero_of_the_shifts": "The blank only adds HfO₂ to HfO₂, which should shift nothing, yet its vacuum step lies 0.21 ± 0.05 V from that of the stack with no layer, for an unknown cause. So the zero of these shifts is unsure by about that much, and those from the blank were mostly more negative than the measured ones. This layer's mean shift is negative from the blank and positive from the stack with no layer, so the calculation doesn't show which way it moves a threshold.", "threshold_shift_of_all_cells_V": {"mean": -0.17, "standard_error": 0.089, "cells": 127, "mean_from_the_stack_with_no_layer": 0.041}, "r2SCAN": {"vacuum_step_hafnia_less_silica_eV": -2.191, "slab_gap_eV": 3.905, "highest_filled_state_shares": {"Si": 0.03, "O": 0.95, "Hf": 0.0, "P": 0.0, "Be": 0.01}, "lowest_empty_state_shares": {"Si": 0.0, "O": 0.39, "Hf": 0.61, "P": 0.0, "Be": 0.0}, "threshold_shift_V": 1.01, "largest_force_left_eV_per_angstrom": 0.071, "dopants": {"Be": {"effective_coordination_number": 3.22, "oxygen_bond_angstrom": 1.568, "share_of_its_oxygens_on_Si": 0.71, "share_of_its_oxygens_on_Hf": 0.43}, "P": {"effective_coordination_number": 3.85, "oxygen_bond_angstrom": 1.533, "share_of_its_oxygens_on_Si": 0.12, "share_of_its_oxygens_on_Hf": 0.75}}, "Si_O_Si_bridges": 41, "oxygens_on_one_Si": 14, "O_O_bonds": 0}, "structure_from_the_learned_potentials": {"cell_angstrom": [10.5, 10.5, 28.0], "elements": "Si Si O O O Si O Si Si O O Si O O Si O O O O O O Si O O Si Si Si Si O O O Si O O O O Si O Si O O O O O Si O O O Si O O Si O Si O O Si O O O Si O Si O O O O O Si O Si O O O O Hf O Hf O Hf O O Hf O Hf Hf O O Hf O O O Hf O Hf O Hf O O O Hf O Hf O Hf Hf O Hf O O O O O O O O O O O O Hf O O O O Hf Hf O O Hf O O O Hf Hf Hf O Hf O O Hf O O O O O P O O O Be O O Be P", "tags": "01101100010001111011011010111101100111011111110010010011101000001100010021211111222212222112121221111122111221211121212122121212122221222111221111111111111", "positions_angstrom": [[5.265, 9.789, 6.333], [7.566, 5.736, 9.389], [3.516, 5.418, 15.854], [4.364, 3.748, 6.738], [8.646, 5.272, 10.496], [1.31, 4.274, 12.66], [2.082, 4.79, 7.389], [4.171, 7.804, 8.347], [0.012, 1.104, 7.06], [5.79, 8.484, 11.851], [4.382, 6.175, 8.066], [0.307, 8.926, 6.069], [2.952, 1.602, 7.543], [9.778, 0.256, 13.889], [9.154, 8.843, 11.45], [8.352, 2.107, 12.892], [5.898, 1.37, 16.496], [5.263, 8.869, 7.711], [9.73, 2.879, 10.898], [0.128, 9.005, 12.136], [6.665, 4.502, 8.859], [4.218, 8.24, 11.522], [1.802, 2.934, 9.267], [0.81, 10.486, 6.172], [0.592, 10.193, 13.151], [8.231, 9.89, 6.306], [5.688, 7.702, 16.704], [6.796, 7.217, 11.866], [2.032, 5.276, 13.752], [1.553, 0.739, 12.396], [0.596, 0.721, 8.558], [8.253, 0.456, 13.313], [0.3, 3.347, 13.567], [3.448, 6.298, 5.697], [4.139, 8.991, 5.407], [8.338, 10.23, 11.822], [2.995, 0.532, 11.655], [7.077, 2.492, 10.616], [2.056, 1.378, 8.876], [3.424, 9.534, 12.034], [9.28, 8.418, 9.896], [7.64, 10.149, 16.912], [6.627, 6.674, 10.341], [4.665, 4.002, 13.347], [9.985, 4.373, 10.435], [2.5, 3.46, 11.981], [1.498, 8.148, 5.278], [10.365, 4.466, 8.865], [9.196, 3.202, 13.862], [6.758, 9.815, 5.647], [2.825, 8.132, 7.488], [6.022, 3.298, 9.779], [8.307, 6.558, 8.158], [2.994, 7.885, 5.881], [3.98, 8.02, 9.932], [2.786, 0.572, 10.046], [4.094, 3.204, 12.048], [8.932, 0.849, 6.697], [8.316, 7.664, 12.21], [9.318, 9.075, 5.379], [3.603, 5.219, 6.958], [0.397, 2.699, 6.95], [4.455, 2.186, 7.345], [5.073, 0.924, 6.508], [4.848, 3.857, 10.774], [0.536, 5.067, 11.485], [5.297, 2.321, 8.744], [10.45, 8.149, 7.487], [1.056, 3.74, 8.058], [3.777, 6.985, 12.463], [9.045, 8.014, 8.316], [8.076, 9.159, 7.739], [2.12, 5.669, 22.663], [1.478, 9.687, 14.433], [9.115, 5.669, 22.659], [8.831, 8.631, 17.204], [4.128, 3.156, 17.173], [3.848, 9.336, 18.039], [9.256, 9.768, 18.987], [3.601, 2.27, 19.014], [9.108, 2.859, 22.719], [2.114, 0.418, 22.669], [0.366, 1.71, 22.297], [0.37, 0.457, 20.713], [7.711, 6.022, 14.898], [9.122, 9.548, 21.199], [9.12, 0.42, 22.67], [0.366, 3.183, 20.91], [3.867, 6.958, 22.295], [2.712, 8.874, 16.348], [2.101, 9.493, 19.004], [5.617, 8.108, 22.722], [6.938, 0.77, 18.604], [5.613, 0.418, 22.655], [1.541, 5.654, 15.68], [7.375, 0.451, 20.712], [2.118, 4.296, 21.191], [5.562, 1.988, 19.224], [8.642, 4.711, 13.767], [2.457, 4.272, 19.025], [7.539, 5.64, 18.486], [0.264, 1.668, 17.185], [9.113, 4.294, 21.193], [7.353, 5.705, 20.713], [0.371, 5.685, 18.625], [0.544, 0.335, 18.582], [9.413, 6.956, 18.357], [5.61, 4.298, 21.195], [2.12, 2.861, 22.72], [9.195, 4.458, 19.008], [2.117, 8.111, 22.721], [4.16, 1.581, 12.058], [8.35, 2.066, 18.416], [3.807, 1.762, 15.02], [7.372, 8.429, 20.91], [3.695, 0.813, 17.424], [5.612, 5.666, 22.673], [8.874, 2.596, 15.298], [3.855, 0.449, 20.708], [4.473, 7.321, 17.757], [5.618, 9.54, 21.192], [5.61, 2.859, 22.72], [1.836, 1.659, 19.27], [3.868, 8.425, 20.902], [7.035, 7.471, 17.617], [3.862, 1.709, 22.289], [3.827, 5.325, 17.922], [3.864, 3.173, 20.894], [5.655, 4.959, 18.79], [7.366, 6.958, 22.297], [0.37, 8.429, 20.9], [0.372, 5.706, 20.708], [7.36, 3.179, 20.9], [9.393, 3.021, 17.115], [0.37, 6.962, 22.291], [2.119, 9.547, 21.193], [3.872, 5.702, 20.711], [4.398, 5.815, 13.904], [1.956, 6.394, 17.638], [5.375, 9.209, 16.28], [7.363, 1.712, 22.291], [9.122, 8.109, 22.722], [0.282, 9.388, 16.722], [7.828, 4.937, 16.633], [7.101, 0.062, 14.298], [6.387, 6.245, 13.136], [1.36, 8.87, 15.721], [5.742, 6.618, 15.484], [0.919, 7.472, 15.271], [5.55, 9.664, 19.062], [8.373, 2.393, 11.281], [8.667, 7.594, 15.455], [0.234, 4.653, 16.802], [6.541, 10.447, 15.758], [4.411, 1.799, 16.344]]}, "structure_after_r2SCAN": {"cell_angstrom": [10.5, 10.5, 28.0], "elements": "Si Si O O O Si O Si Si O O Si O O Si O O O O O O Si O O Si Si Si Si O O O Si O O O O Si O Si O O O O O Si O O O Si O O Si O Si O O Si O O O Si O Si O O O O O Si O Si O O O O Hf O Hf O Hf O O Hf O Hf Hf O O Hf O O O Hf O Hf O Hf O O O Hf O Hf O Hf Hf O Hf O O O O O O O O O O O O Hf O O O O Hf Hf O O Hf O O O Hf Hf Hf O Hf O O Hf O O O O O P O O O Be O O Be P", "tags": "01101100010001111011011010111101100111011111110010010011101000001100010021211111222212222112121221111122111221211121212122121212122221222111221111111111111", "positions_angstrom": [[5.265, 9.789, 6.333], [7.587, 5.721, 9.376], [3.644, 5.4, 15.761], [4.364, 3.748, 6.738], [8.65, 5.239, 10.5], [1.388, 4.211, 12.594], [2.082, 4.79, 7.389], [4.171, 7.804, 8.347], [0.012, 1.104, 7.06], [5.823, 8.468, 11.861], [4.382, 6.175, 8.066], [0.307, 8.926, 6.069], [2.952, 1.602, 7.543], [9.846, 0.253, 13.832], [9.211, 8.835, 11.42], [8.391, 2.08, 12.834], [6.041, 1.331, 16.373], [5.263, 8.869, 7.711], [9.778, 2.855, 10.882], [0.188, 8.998, 12.093], [6.665, 4.502, 8.859], [4.251, 8.215, 11.519], [1.8, 2.931, 9.268], [0.81, 10.486, 6.172], [0.66, 10.196, 13.09], [8.231, 9.89, 6.306], [5.831, 7.666, 16.605], [6.846, 7.218, 11.828], [2.118, 5.206, 13.683], [1.607, 0.752, 12.342], [0.596, 0.721, 8.558], [8.324, 0.436, 13.245], [0.395, 3.256, 13.491], [3.448, 6.298, 5.697], [4.139, 8.991, 5.407], [8.412, 10.236, 11.748], [3.048, 0.504, 11.613], [7.149, 2.421, 10.522], [2.056, 1.378, 8.876], [3.446, 9.505, 12.021], [9.315, 8.394, 9.882], [7.775, 10.109, 16.804], [6.668, 6.696, 10.308], [4.742, 3.931, 13.337], [10.003, 4.357, 10.431], [2.586, 3.419, 11.911], [1.498, 8.148, 5.278], [10.365, 4.466, 8.865], [9.29, 3.152, 13.778], [6.758, 9.815, 5.647], [2.825, 8.132, 7.488], [6.072, 3.269, 9.756], [8.307, 6.558, 8.158], [2.994, 7.885, 5.881], [4.004, 8.008, 9.933], [2.822, 0.559, 10.013], [4.174, 3.146, 12.028], [8.932, 0.849, 6.697], [8.36, 7.676, 12.202], [9.318, 9.075, 5.379], [3.603, 5.219, 6.958], [0.397, 2.699, 6.95], [4.455, 2.186, 7.345], [5.073, 0.924, 6.508], [4.946, 3.832, 10.792], [0.581, 5.032, 11.464], [5.297, 2.321, 8.744], [10.45, 8.149, 7.487], [1.056, 3.74, 8.058], [3.832, 6.946, 12.449], [9.045, 8.014, 8.316], [8.076, 9.159, 7.739], [2.276, 5.611, 22.531], [1.574, 9.684, 14.349], [9.272, 5.611, 22.527], [8.971, 8.601, 17.1], [4.278, 3.111, 17.021], [3.986, 9.298, 17.929], [9.417, 9.714, 18.873], [3.75, 2.245, 18.872], [9.265, 2.802, 22.587], [2.271, 0.36, 22.537], [0.523, 1.652, 22.165], [0.527, 0.399, 20.581], [7.85, 6.0, 14.774], [9.278, 9.49, 21.067], [9.277, 0.362, 22.538], [0.522, 3.125, 20.778], [4.024, 6.901, 22.163], [2.856, 8.839, 16.231], [2.245, 9.448, 18.883], [5.773, 8.051, 22.59], [7.078, 0.745, 18.482], [5.769, 0.36, 22.523], [1.671, 5.615, 15.586], [7.532, 0.394, 20.581], [2.275, 4.238, 21.06], [5.714, 1.967, 19.118], [8.77, 4.672, 13.666], [2.637, 4.213, 18.898], [7.684, 5.614, 18.352], [0.41, 1.652, 17.069], [9.269, 4.236, 21.061], [7.51, 5.647, 20.581], [0.5, 5.66, 18.508], [0.689, 0.309, 18.455], [9.545, 6.922, 18.25], [5.767, 4.24, 21.064], [2.276, 2.803, 22.588], [9.334, 4.417, 18.878], [2.274, 8.053, 22.589], [4.235, 1.527, 12.017], [8.526, 2.005, 18.342], [3.939, 1.683, 14.894], [7.528, 8.371, 20.778], [3.843, 0.766, 17.296], [5.769, 5.609, 22.542], [8.962, 2.564, 15.219], [4.012, 0.392, 20.576], [4.609, 7.288, 17.65], [5.775, 9.482, 21.06], [5.766, 2.801, 22.588], [2.006, 1.595, 19.165], [4.025, 8.367, 20.77], [7.166, 7.449, 17.534], [4.019, 1.651, 22.157], [3.982, 5.294, 17.808], [4.021, 3.115, 20.762], [5.802, 4.924, 18.659], [7.523, 6.9, 22.165], [0.527, 8.371, 20.768], [0.528, 5.648, 20.576], [7.516, 3.121, 20.768], [9.527, 2.991, 17.017], [0.527, 6.904, 22.159], [2.276, 9.489, 21.062], [4.028, 5.644, 20.579], [4.522, 5.761, 13.84], [2.091, 6.362, 17.548], [5.518, 9.164, 16.162], [7.519, 1.654, 22.159], [9.279, 8.051, 22.59], [0.428, 9.342, 16.624], [7.973, 4.914, 16.511], [7.179, -0.005, 14.209], [6.472, 6.187, 13.057], [1.498, 8.837, 15.614], [5.891, 6.556, 15.416], [1.069, 7.436, 15.159], [5.701, 9.63, 18.936], [8.424, 2.333, 11.217], [8.818, 7.546, 15.366], [0.377, 4.606, 16.701], [6.658, 10.396, 15.666], [4.554, 1.749, 16.209]]}, "run_times": ["melt and quench of 2 cells with the learned potential PET-MAD, 64 runs (155 atoms): 3,953 to 5,178 s each on 4 vCPUs (AMD EPYC).", "r²SCAN relaxation, 128 runs (155 atoms): 99 to 904 s each on 16 vCPUs (AMD EPYC, Intel Xeon).", "HSE06 single point, 3 runs (155 atoms): 358 to 512 s each on 16 vCPUs (AMD EPYC)."]}